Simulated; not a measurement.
{"formula": "CoPdSn4", "space_group": "R-3m", "property": "plasma frequency and Fermi velocity", "method": {"name": "r²SCAN", "program": "The DFT code and BoltzTraP2 26.3.1", "known_error": "In our tests on 28 metals, its plasma frequencies missed the measured ones by 13% in the median and were mostly too high, most of all in the magnets Fe and FeSn, at 1.7 and 2.6 times the measured."}, "notes": ["BoltzTraP2 interpolated the bands from 169 irreducible k-points. The sums over the Fermi surface are at 300 K, without spin–orbit coupling. The plasma frequency is Drude's, unscreened. All electrons are taken to have one mean free path λ, which isn't calculated. Correlations that make electrons heavier are left out.", "The remaining notes are on the crystal's structure and ground state.", "r²SCAN puts the magnetic metals Cr, Fe and Co too low in energy beside many of their compounds, so one that has been made can seem unstable, most of all where that element is among its competing phases. r²SCAN puts grey tin, the reference for Sn, about 0.1 eV per atom too far below white tin, the metal (against the real difference in Mehl et al., arXiv:2010.07168). So a metal's formation energy can be about 0.1 eV too high for each Sn atom, as our fit to measured intermetallics also finds, with a wide scatter. That changes its energy above the hull only where elemental Sn is a competing phase."], "structure": {"cell": {"a": 4.445, "c": 21.999}, "sites": [["Co", "3a", 0, 0, 0], ["Pd", "3b", 0, 0, 0.5], ["Sn", "6c", 0, 0, 0.1197], ["Sn", "6c", 0, 0, 0.3712]], "relaxed_in": "r²SCAN", "starting_structure": "a guess, made by putting other elements into a known structure and scaling its cell"}, "values": {"plasma_frequency_eV": 4.8, "rms_fermi_velocity_1e5_m_per_s": 7.31, "resistivity_times_mean_free_path_1e-16_ohm_m2": 17.2, "lowest_plasma_frequency_eV": 4.59, "highest_plasma_frequency_eV": 4.9, "resistivity_times_mean_free_path_along_best_axis_1e-16_ohm_m2": 16.6, "resistivity_times_mean_free_path_along_worst_axis_1e-16_ohm_m2": 18.7}, "ground_state": {"method": "r²SCAN", "program": "dft", "energy_above_hull_meV_per_atom": 25, "magnetic_order": "none"}, "notes_on_the_results": {"notes": ["The plasma frequency is 4.90 eV in the ab plane and 4.59 along c, with a root mean square of 4.80. On their own k-mesh, these sums have 0.34 states per eV and atom at the Fermi level.", "The resistivity times λ is 16.6 × 10⁻¹⁶ Ω m² in the ab plane and 18.7 along c, with a harmonic mean of 17.2."]}, "run_times": {"this_property": ["r²SCAN single point with band energies, 2 runs (6 atoms, 392 k-points): 19 s (bands at 88 k-points) and 22 s (bands at 169 k-points) on 4 vCPUs (Intel Xeon).", "r²SCAN single point with band energies (6 atoms, 392 k-points, bands at 320 k-points): 9 s on 16 vCPUs (Intel Xeon).", "BoltzTraP2, band interpolation and Boltzmann transport, 2 runs (6 atoms, 5 bands): 13 s (88 irreducible k-points) and 14 s (169 irreducible k-points) on 4 vCPUs (AMD EPYC).", "Together these used 6.9 vCPU-minutes."]}}